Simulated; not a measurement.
{"material": "amorphous SiO₂/largely crystalline HfO₂ with an oxide layer of 75% Zr and 25% Gd", "family": "dipole layers between amorphous silica and largely crystalline hafnia", "design": {"dopant": "Gd", "codopant": "Zr", "share": 75}, "added_cations_1e14_per_cm2": {"Gd": 1.81, "Zr": 5.44}, "method": "Learned potentials made this structure. NEP89 quenched the two films, and PET-MAD relaxed them, and then, with every mass set to 25 u, melted the middle of the stack at 5000 K, held it at 3200 K for 4.5 ps, cooled it to 1400 K in 9 ps and then to 100 K, and relaxed it. r²SCAN in VASP at 420 eV (PAW, Γ point, dipole correction) then relaxed it for up to 12 steps, towards 0.12 eV/Å. Atoms tagged 0 stayed where the potentials put them, and those tagged 2 moved as one body. A threshold shift is the vacuum step of a blank, which is the same stack with a layer of HfO₂, less this stack's. The learned potential is poor for open 4f shells, so it melted Y in place of Gd, and only the DFT relaxation tells the two apart. There Gd is trivalent, with its 4f electrons held in the core, so their levels are left out of the gap. Our DFT code has no PAW file of Eu, Gd or Yb with 4f in the core, so VASP calculated these cells. The undoped ones are our DFT code's.", "check_against_measurements": "This method missed its check: for six elements, differences between mean shifts were 0.32 V off, where 0.25 was allowed and predicting no change gives 0.44. That supports a large change's direction, and not its size. The other quantities are unchecked. Measured with Gd alone, in other stacks: about −0.35 V from a cap of unknown dose, though +0.11 V without the gate's silicon overlayer (Caraveo-Frescas et al., Applied Physics Letters, 2012). No measured shift was compared for Zr.", "limits": "There is no silicon channel, gate metal or fixed charge, and the layer was put at the interface by hand. The potentials have no explicit long-range electrostatics. PET-MAD's energies favour large dipoles more than r²SCAN's do, so it probably exaggerates differences between layers. The slab's free faces can set its gap. The melt's height is fixed by an assumed volume for each oxide, which the added thickness mostly repeats.", "note": "This is one small glass. Its step scatters from glass to glass by 0.6 to 1.2 V, depending on the layer, so only the mean of many is a prediction. A state's shares are of its weight inside VASP's PAW spheres, and another division would give other shares.", "zero_of_the_shifts": "The blank only adds HfO₂ to HfO₂, which should shift nothing, yet its vacuum step lies 0.26 ± 0.05 V from that of the stack with no layer, for an unknown cause. So the zero of these shifts is unsure by about that much, and those from the blank were mostly more negative than the measured ones. This layer's mean shift is negative from the blank and positive from the stack with no layer, so the calculation doesn't show which way it moves a threshold.", "threshold_shift_of_all_cells_V": {"mean": -0.094, "standard_error": 0.072, "cells": 128, "mean_from_the_stack_with_no_layer": 0.171}, "r2SCAN": {"vacuum_step_hafnia_less_silica_eV": -1.1, "slab_gap_eV": 4.134, "highest_filled_state_shares": {"Si": 0.0, "O": 0.94, "Hf": 0.06, "Zr": 0.0, "Gd": 0.0}, "lowest_empty_state_shares": {"Si": 0.01, "O": 0.12, "Hf": 0.23, "Zr": 0.63, "Gd": 0.01}, "threshold_shift_V": -0.296, "largest_force_left_eV_per_angstrom": 0.373, "dopants": {"Gd": {"effective_coordination_number": 5.78, "oxygen_bond_angstrom": 2.328, "share_of_its_oxygens_on_Si": 0.67, "share_of_its_oxygens_on_Hf": 0.33}, "Zr": {"effective_coordination_number": 5.41, "oxygen_bond_angstrom": 2.091, "share_of_its_oxygens_on_Si": 0.43, "share_of_its_oxygens_on_Hf": 0.61}}, "Si_O_Si_bridges": 38, "oxygens_on_one_Si": 20, "O_O_bonds": 0}, "structure_from_the_learned_potentials": {"cell_angstrom": [10.5, 10.5, 29.0], "elements": "Si O O Si O O O O O O O O O O Si O O O O Si O Si O Si O O O Si O O Si O Si Si O O O O O Si O O Si Si Si Si Si O O O O O O Si Si O O O Si Si Si Si O O O O O O Si Si O O O O Hf O O Hf Hf O O Hf O O O O O Hf Hf O O Hf Hf O O Hf O O O O O Hf O O O Hf Hf Hf O O Hf O O O Hf O O O O O O O O Hf O Hf Hf Hf Hf O O O O O O O O Hf Hf Hf Hf O O O O O Zr Zr O Zr Zr O Zr Zr O O O Gd O Gd O O O O O O O", "tags": "10011111001101001000000010101101100110010001010000011001001111001111100122122122222111111222112121112121222112121222112211221121211122121222111111111111111111111111111", "positions_angstrom": [[5.647, 4.876, 9.756], [6.033, 1.217, 6.246], [3.886, 8.082, 8.562], [2.986, 3.542, 10.848], [6.206, 1.678, 15.671], [0.938, 6.853, 11.885], [10.075, 0.298, 9.845], [6.476, 3.488, 9.642], [4.447, 2.524, 7.972], [1.002, 2.716, 5.209], [4.016, 1.644, 14.097], [7.285, 1.265, 10.553], [8.086, 0.843, 7.932], [1.658, 7.849, 9.765], [3.244, 1.565, 8.502], [6.092, 9.52, 7.778], [1.64, 4.432, 10.82], [9.304, 9.105, 7.98], [6.905, 5.936, 5.974], [1.547, 9.244, 5.813], [5.449, 5.414, 8.225], [9.769, 4.477, 8.442], [0.288, 3.91, 7.341], [2.596, 6.413, 5.936], [5.467, 1.113, 18.303], [10.462, 9.365, 5.534], [7.869, 9.429, 10.034], [6.982, 0.121, 6.948], [6.701, 9.955, 12.517], [4.158, 4.494, 10.306], [2.14, 1.703, 5.824], [9.882, 4.957, 12.219], [5.328, 5.775, 15.0], [4.805, 9.402, 8.749], [7.857, 9.764, 5.88], [9.03, 3.265, 9.326], [3.155, 7.908, 12.239], [8.753, 5.523, 7.751], [1.642, 5.239, 5.338], [4.606, 1.272, 15.547], [5.622, 3.816, 6.073], [9.032, 7.354, 5.917], [8.516, 5.862, 6.187], [0.066, 0.155, 11.397], [4.952, 2.414, 6.422], [5.031, 10.14, 18.886], [9.152, 8.893, 6.345], [4.192, 6.049, 5.916], [2.104, 0.169, 5.272], [2.278, 7.878, 5.231], [9.487, 4.816, 5.326], [2.854, 2.157, 9.969], [5.735, 8.916, 18.052], [5.515, 5.344, 6.589], [2.284, 7.912, 8.313], [5.324, 9.749, 10.278], [2.138, 6.531, 7.491], [2.01, 1.713, 7.46], [8.822, 10.246, 8.988], [1.831, 8.163, 11.333], [0.431, 5.444, 11.084], [7.762, 2.829, 10.325], [3.814, 0.082, 8.34], [1.738, 9.137, 7.416], [10.313, 5.531, 9.603], [0.25, 1.661, 11.938], [6.343, 4.53, 14.712], [8.116, 0.313, 18.286], [6.77, 10.245, 10.9], [0.465, 4.179, 5.751], [3.65, 2.209, 5.474], [6.409, 5.796, 10.828], [7.241, 10.052, 23.725], [1.993, 3.041, 23.742], [2.083, 8.282, 19.565], [1.994, 10.046, 23.73], [4.437, 6.538, 23.791], [7.29, 4.633, 19.625], [5.866, 3.042, 22.25], [9.681, 3.045, 23.788], [7.241, 3.049, 23.718], [0.621, 10.047, 22.258], [9.682, 6.549, 23.782], [3.577, 7.82, 14.997], [0.98, 10.015, 20.127], [3.448, 10.193, 19.277], [9.051, 5.164, 18.969], [2.59, 6.6, 13.768], [10.138, 3.389, 18.534], [1.993, 6.549, 23.741], [4.437, 3.036, 23.786], [0.623, 3.048, 22.267], [2.415, 4.871, 19.647], [0.91, 8.25, 17.811], [10.006, 4.796, 21.973], [2.235, 8.733, 16.22], [2.03, 8.294, 21.778], [0.842, 3.043, 20.172], [9.277, 9.967, 15.85], [8.833, 4.26, 14.437], [7.278, 8.296, 21.773], [10.117, 6.704, 18.14], [10.004, 8.298, 21.967], [0.808, 6.683, 20.026], [2.033, 4.799, 21.785], [8.536, 8.297, 23.355], [3.285, 1.289, 23.363], [7.202, 1.347, 19.662], [6.152, 6.262, 19.782], [7.279, 4.804, 21.769], [4.758, 3.091, 18.123], [4.436, 10.039, 23.789], [3.39, 6.684, 19.892], [9.682, 10.047, 23.781], [8.532, 1.296, 23.352], [7.276, 1.297, 21.767], [1.393, 9.701, 11.512], [1.13, 7.533, 14.809], [10.005, 1.3, 21.968], [4.75, 1.29, 21.967], [5.99, 10.188, 20.203], [5.97, 3.059, 20.055], [4.755, 4.793, 21.976], [3.285, 8.288, 23.364], [8.801, 1.501, 14.309], [7.676, 9.294, 17.126], [8.533, 4.796, 23.355], [4.852, 6.844, 18.305], [5.867, 10.042, 22.256], [1.062, 4.833, 18.195], [3.132, 3.277, 12.424], [6.678, 3.825, 17.648], [2.029, 1.301, 21.779], [4.753, 8.29, 21.973], [0.734, 1.649, 17.966], [7.243, 6.548, 23.734], [1.387, 4.968, 13.968], [0.624, 6.547, 22.264], [5.872, 6.543, 22.261], [3.288, 4.79, 23.369], [10.472, 1.172, 16.027], [9.228, 2.749, 16.807], [3.265, 2.851, 19.461], [3.997, 4.942, 18.218], [4.303, 10.206, 15.794], [1.526, 10.495, 15.911], [1.903, 1.253, 19.621], [2.756, 3.238, 14.325], [3.815, 5.134, 14.707], [9.772, 2.953, 13.103], [10.074, 6.072, 14.451], [3.317, 8.075, 17.823], [7.521, 3.186, 15.76], [8.385, 9.908, 13.965], [3.807, 2.469, 16.431], [9.872, 5.971, 16.359], [9.526, 9.893, 12.375], [7.397, 5.562, 12.721], [8.048, 3.282, 11.874], [5.106, 8.984, 13.987], [5.665, 6.787, 13.758], [0.857, 2.44, 14.661], [6.9, 9.181, 15.185], [8.566, 2.816, 19.708], [8.658, 7.195, 13.663], [8.494, 7.813, 17.992], [5.523, 6.39, 16.473]]}, "structure_after_r2SCAN": {"cell_angstrom": [10.5, 10.5, 29.0], "elements": "Si O O Si O O O O O O O O O O Si O O O O Si O Si O Si O O O Si O O Si O Si Si O O O O O Si O O Si Si Si Si Si O O O O O O Si Si O O O Si Si Si Si O O O O O O Si Si O O O O Hf O O Hf Hf O O Hf O O O O O Hf Hf O O Hf Hf O O Hf O O O O O Hf O O O Hf Hf Hf O O Hf O O O Hf O O O O O O O O Hf O Hf Hf Hf Hf O O O O O O O O Hf Hf Hf Hf O O O O O Zr Zr O Zr Zr O Zr Zr O O O Gd O Gd O O O O O O O", "tags": "10011111001101001000000010101101100110010001010000011001001111001111100122122122222111111222112121112121222112121222112211221121211122121222111111111111111111111111111", "positions_angstrom": [[5.563, 4.836, 9.723], [6.033, 1.217, 6.246], [3.886, 8.082, 8.562], [2.971, 3.512, 10.838], [6.042, 1.498, 15.394], [0.985, 6.792, 11.841], [10.091, 0.305, 9.824], [6.38, 3.431, 9.662], [4.447, 2.524, 7.972], [1.002, 2.716, 5.209], [3.769, 1.348, 13.914], [7.267, 1.224, 10.534], [8.086, 0.843, 7.932], [1.635, 7.873, 9.754], [3.244, 1.565, 8.502], [6.092, 9.52, 7.778], [1.562, 4.3, 10.898], [9.304, 9.105, 7.98], [6.905, 5.936, 5.974], [1.547, 9.244, 5.813], [5.449, 5.414, 8.225], [9.769, 4.477, 8.442], [0.288, 3.91, 7.341], [2.596, 6.413, 5.936], [5.314, 0.974, 18.017], [10.462, 9.365, 5.534], [7.895, 9.4, 10.012], [6.982, 0.121, 6.948], [6.723, 9.767, 12.444], [4.032, 4.524, 10.18], [2.14, 1.703, 5.824], [9.795, 4.998, 12.146], [5.264, 5.604, 14.868], [4.805, 9.402, 8.749], [7.857, 9.764, 5.88], [8.973, 3.288, 9.308], [3.171, 7.876, 12.194], [8.753, 5.523, 7.751], [1.642, 5.239, 5.338], [4.452, 1.091, 15.36], [5.622, 3.816, 6.073], [9.032, 7.354, 5.917], [8.516, 5.862, 6.187], [0.098, 0.201, 11.376], [4.952, 2.414, 6.422], [4.898, 9.995, 18.598], [9.152, 8.893, 6.345], [4.192, 6.049, 5.916], [2.104, 0.169, 5.272], [2.278, 7.878, 5.231], [9.487, 4.816, 5.326], [2.856, 2.12, 9.978], [5.625, 8.75, 17.817], [5.515, 5.344, 6.589], [2.284, 7.912, 8.313], [5.322, 9.725, 10.272], [2.138, 6.531, 7.491], [2.01, 1.713, 7.46], [8.836, 10.25, 8.98], [1.831, 8.155, 11.317], [0.419, 5.401, 11.058], [7.709, 2.798, 10.289], [3.814, 0.082, 8.34], [1.738, 9.137, 7.416], [10.38, 5.523, 9.556], [0.339, 1.718, 11.85], [6.255, 4.358, 14.503], [7.98, 0.196, 18.015], [6.781, 10.195, 10.871], [0.465, 4.179, 5.751], [3.65, 2.209, 5.474], [6.318, 5.772, 10.775], [7.113, 9.876, 23.43], [1.865, 2.865, 23.447], [1.982, 8.116, 19.32], [1.866, 9.87, 23.435], [4.309, 6.362, 23.496], [7.171, 4.466, 19.348], [5.738, 2.865, 21.956], [9.553, 2.869, 23.493], [7.113, 2.872, 23.424], [0.493, 9.87, 21.964], [9.554, 6.372, 23.487], [3.525, 7.658, 14.898], [0.867, 9.84, 19.851], [3.314, 10.027, 18.993], [8.916, 5.019, 18.688], [2.607, 6.457, 13.645], [10.006, 3.255, 18.319], [1.865, 6.372, 23.446], [4.309, 2.86, 23.491], [0.495, 2.871, 21.972], [2.303, 4.69, 19.378], [0.821, 8.099, 17.582], [9.878, 4.62, 21.678], [2.149, 8.625, 16.033], [1.902, 8.118, 21.484], [0.726, 2.874, 19.907], [9.104, 9.819, 15.596], [8.787, 4.278, 14.324], [7.15, 8.119, 21.479], [10.007, 6.583, 17.965], [9.876, 8.121, 21.672], [0.679, 6.532, 19.775], [1.904, 4.622, 21.491], [8.408, 8.12, 23.061], [3.157, 1.112, 23.069], [7.065, 1.216, 19.386], [6.024, 6.087, 19.547], [7.151, 4.628, 21.475], [4.653, 2.965, 17.882], [4.308, 9.862, 23.494], [3.264, 6.496, 19.658], [9.554, 9.87, 23.487], [8.404, 1.12, 23.058], [7.148, 1.121, 21.472], [1.38, 9.682, 11.534], [1.113, 7.422, 14.61], [9.877, 1.123, 21.674], [4.622, 1.113, 21.672], [5.852, 10.064, 19.92], [5.826, 2.899, 19.789], [4.627, 4.616, 21.681], [3.157, 8.112, 23.069], [8.721, 1.635, 14.279], [7.543, 9.141, 16.919], [8.405, 4.62, 23.061], [4.732, 6.679, 18.098], [5.739, 9.866, 21.961], [0.935, 4.679, 17.962], [3.309, 3.316, 12.386], [6.561, 3.619, 17.43], [1.901, 1.125, 21.484], [4.625, 8.114, 21.678], [0.588, 1.496, 17.72], [7.115, 6.371, 23.44], [1.332, 4.852, 13.856], [0.496, 6.371, 21.969], [5.744, 6.366, 21.966], [3.16, 4.613, 23.074], [10.308, 1.035, 15.821], [9.098, 2.633, 16.641], [3.142, 2.696, 19.188], [3.862, 4.792, 17.957], [4.112, 10.05, 15.722], [1.33, 10.327, 15.663], [1.777, 1.084, 19.344], [2.698, 3.084, 14.241], [3.73, 4.995, 14.659], [9.742, 2.885, 13.069], [10.096, 5.965, 14.29], [3.217, 7.898, 17.615], [7.462, 2.964, 15.48], [8.353, 9.226, 13.768], [3.685, 2.359, 16.177], [9.842, 5.914, 16.16], [9.517, 10.016, 12.353], [7.336, 5.438, 12.615], [8.005, 3.254, 11.826], [4.954, 8.903, 13.808], [5.537, 6.629, 13.615], [0.785, 2.353, 14.567], [6.749, 8.915, 15.037], [8.426, 2.685, 19.48], [8.646, 7.246, 13.506], [8.404, 7.694, 17.79], [5.525, 6.206, 16.331]]}, "run_times": ["melt and quench of 2 cells with the learned potential PET-MAD, 64 runs (167 atoms): 2,199 to 8,080 s each on 4 vCPUs (AMD EPYC, Intel Xeon).", "r²SCAN relaxation in VASP, 128 runs (167 atoms): 835 to 5,429 s each on 16 vCPUs (AMD EPYC, Intel Xeon).", "HSE06 single point in VASP, 4 runs (167 atoms): 1,705 to 3,071 s each on 16 vCPUs (AMD EPYC, Intel Xeon)."]}